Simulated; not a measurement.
{"formula": "SrIrSb", "space_group": "Pnma", "property": "relaxed structure and formation energy", "method": {"name": "r²SCAN", "program": "our DFT code", "known_error": "On compounds other than oxides and halides in our tests, it missed measured formation enthalpies by 0.06 eV per atom and volumes by 1.6% on average. Its competing phases and elements may have used any of our builds. Put on one zero, their energies agreed within 0.13 meV per atom in nine of ten, but about one magnetic run in fifty ended in another state."}, "notes": ["A learned potential took the relaxation's first steps, and DFT finished it. No distortion of lower symmetry was looked for, except any that an order of spins or orbitals brings, so the crystal may be unstable against one.", "The values with spin–orbit coupling rest on a further run, with no atom moved. All the others leave it out. In our tests on six compounds, our DFT code and VASP differed by 0.01 eV per atom on average in the coupling's effect on the formation energy.", "The hull is built from a list of measured and predicted phases of these elements, in the same method. Most of those were relaxed by a learned potential and then loosely by DFT, which in a few left the potential's cell as it was.", "In our tests the cohesive energies of 22 transition metals missed by 0.4 eV per atom on average, and a compound carries its elements' errors in proportion.", "The states at the Fermi level are averaged over about 0.1 eV.", "The formation energy is relative to fcc Sr (ferromagnetic in r²SCAN, unlike the real metal; the moments lower that metal by about 8 meV per Sr atom), fcc Ir and rhombohedral Sb."], "values": {"formation_energy_eV_per_atom": -0.671, "energy_above_hull_meV_per_atom": 122, "cohesive_energy_eV_per_atom": 4.49, "band_gap_eV": 0.0, "states_at_fermi_level_per_eV_per_atom": 0.53, "unenhanced_sommerfeld_coefficient_mJ_per_K2_per_mol_of_atoms": 1.26, "density_g_per_cm3": 9.49, "volume_Å3_per_atom": 23.42, "magnetic_order": "none", "formation_energy_with_spin_orbit_eV_per_atom": -0.655, "band_gap_with_spin_orbit_eV": 0.0, "states_at_fermi_level_with_spin_orbit_per_eV_per_atom": 0.54, "dimensions_of_bonding": 3, "is_polar": false, "nearest_neighbours_Å": {"Ir–Sb": 2.71, "Sr–Ir": 3.17}, "neighbours": {"Sr": "6 Ir at 3.17 to 3.58 Å, 6 Sb at 3.29 to 3.45 Å and 2 Sr at 3.72 Å", "Ir": "4 Sb (1 at 2.71, 2 at 2.74 and 1 at 2.78 Å) and 6 Sr at 3.17 to 3.58 Å", "Sb": "4 Ir (1 at 2.71, 2 at 2.74 and 1 at 2.78 Å) and 6 Sr at 3.29 to 3.45 Å"}, "shortest_distances_of_other_pairs_Å": {"Sb–Sb": 3.77}, "lowest_mixture_of_other_formulas": [{"formula": "Sr5Sb4", "space_group": "Cmce", "share_of_atoms": 0.6, "formation_energy_eV_per_atom": -1.251, "structure_is_by_analogy": true}, {"formula": "Ir", "share_of_atoms": 0.3}, {"formula": "IrSb2", "space_group": "P2_1/c", "share_of_atoms": 0.1, "formation_energy_eV_per_atom": -0.434, "structure_is_from": "the Materials Project"}], "energy_above_that_mixture_meV_per_atom": 122}, "structure": {"cell": {"a": 7.712, "b": 4.683, "c": 7.784}, "sites": [["Sr", "4c", 0.0154, 0.25, 0.1851], ["Ir", "4c", 0.3114, 0.25, 0.9023], ["Sb", "4c", 0.1717, 0.25, 0.5835]], "relaxed_in": "r²SCAN", "before_relaxation": {"source": "a calculated one from the Alexandria database", "space_group": "Pnma", "cell": {"a": 7.744, "b": 4.706, "c": 7.851}, "sites": [["Sr", "4c", 0.0155, 0.25, 0.1853], ["Ir", "4c", 0.3103, 0.25, 0.902], ["Sb", "4c", 0.1709, 0.25, 0.5833]]}}, "notes_on_the_results": {"notes": ["Another structure of this formula, one built by analogy with a form of SrIrP, in space group P2_13, lies 31 meV per atom below the crystal. That structure has a formation energy of −0.703 eV per atom and 27.5 Å³ per atom, and is listed with 12 atoms in its primitive cell. On its own mesh of k-points, that structure's gap is zero in r²SCAN.", "No lower state came from starting with parallel or opposed spins."]}, "run_times": {"relaxation_and_ground_state": ["The learned potential PET-MAD, first guess at the structure, which DFT may not use (12 atoms): 17 s on 4 vCPUs (AMD EPYC).", "Our DFT code, r²SCAN single point, 7 runs (12 atoms): from 11 s (128 k-points, light settings) to 71 s (128 k-points, spin-polarised, light settings) on 4 vCPUs, summing to 5.0 min.", "Our DFT code, r²SCAN single point, 4 runs: from 16 s (12 atoms, 128 k-points, spin-polarised, light settings) to 37 s (24 atoms, 64 k-points, spin-polarised, light settings) on 16 vCPUs (Intel Xeon), summing to 93 s.", "Our DFT code, r²SCAN relaxation, 2 runs (12 atoms, 4 steps): 23 s (320 k-points) and 25 s (128 k-points) on 16 vCPUs (Intel Xeon).", "Our DFT code, r²SCAN single point with band energies (12 atoms, 160 k-points, bands at 141 k-points): 22 s on 16 vCPUs (Intel Xeon).", "Our DFT code, r²SCAN single point with density of states (12 atoms, 64 k-points, 512-point k-mesh for the density of states): 17 s on 16 vCPUs (Intel Xeon).", "Our DFT code, r²SCAN+SOC single point with density of states (12 atoms, 64 k-points, 512-point k-mesh for the density of states): 54 s on 16 vCPUs (Intel Xeon).", "Together these used 84 vCPU-minutes."]}}